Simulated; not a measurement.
{"film": "amorphous In–Ga–Zn oxide (In:Ga:Zn = 3:1:1)", "defect": "one added H", "method": "Plane-wave PAW DFT in VASP 6.6.1, with the potentials In_d, Ga_d_GW, Zn, O and H, at 450 eV, in a periodic amorphous cell of about 72 metal atoms, made self-consistent at the one k-point (¼, ¼, ¼). Each run begins with a rough one in PBEsol, which in a charged cell gives a BRMIX warning, as it starts from neutral atoms. Every run is a single point at a structure that r²SCAN relaxed in our DFT code, in a cell that a learned potential had quenched. A defect's structure is a minimum from a search about one site. It needn't be the lowest there, nor its charge the stable one. The cell has one defect for about 100 O, and a uniform background cancels any charge. Its O are matched to the perfect film's by the least movement, which also names any vacant site, and a distance from the defect is from the nearest of that site and its H. r²SCAN and LAK are meta-GGAs, and HSE06 is a screened hybrid. A shift is a core electron's binding energy, as XPS sees it, less its element's mean in the perfect cell. An initial-state shift has no hole, and is that of the depth of r²SCAN's 1s level, for the metals too. A shift with the hole comes from the cost in total energy of taking an electron from one atom's O 1s, In 3d, Ga 2p or Zn 2p shell and out of the cell, while the valence electrons relax, without spin, and the atoms and the other core electrons are held. That cost less the 1s level's depth is set against its mean over eight O, or two atoms of that metal, drawn at random from the perfect cell, and the difference is added to the initial-state shift. A defect's cell is aligned with the perfect one on the levels of the half of the atoms that lie furthest from the defect. The atoms described are any hydroxyl's O, the nearest metal to any H on metal and, where electrons are trapped, the nearby metal or pair of metals whose spheres gain most s electrons in r²SCAN. Beside an H, those must also match the metals that hold the electrons in our DFT code. If that leaves no O or no metal, the most changed one is added, which is that within 4 Å whose 1s level the defect moves most, up or down. In, Ga and Zn count as bonded to O within 2.65, 2.35 and 2.5 Å, and to H within 2.45, 2.2 and 2.25, and H to O within 1.3.", "film's_making": "The film is modelled by 8 cubic, periodic and stoichiometric cells of 168 atoms, with no surface and no hydrogen of their own. A learned potential cooled each from a melt, at 10 K/ps from 1,900 to 700 K, at no pressure. r²SCAN relaxed the cells to zero pressure, though a cube keeps a shear stress of about 1 GPa, and aged them: it put a vacancy (neutral, and +2) or a proton at each O, or a hydride beside each metal atom, relaxed, undid that and relaxed again, and kept any form that was over 0.04 eV lower with no O–O or metal–metal bond. A wider search can still find lower ones. A sputtered or ALD film isn't made so, and its structure may differ.", "known_errors": "An initial-state shift can have the wrong sign beside a defect: in our first 450 or so defects, r²SCAN's hole added 0.4 to 1.0 eV at a hydroxyl, and took 0.3 to 1.0 eV from a metal with trapped electrons, 0.2 ± 0.1 from a hydride's metal and 0.1 ± 0.2 from an O beside a vacancy. Beside a charged defect that was alone, with no free carriers, the shifts would be roughly 0.2 eV higher for each positive charge and lower for each negative one, which can be 100% of them, and that isn't added. The few drawn atoms leave the zero of the shifts with a hole unsure by about 0.04 eV, or 8% of a shift of 0.5 eV. In five defects' cells, a cutoff of 600 eV or four k-points moved r²SCAN's shifts by at most 0.01 eV, or 2% of their mean size. Between gases, such shifts were within about 5% of those of PySCF with all electrons, though each metal had only two or three gases. No larger cell was tried, and no second code has repeated a film.", "lab_check": "Against hydroxyls' measured O 1s shifts in eight crystalline hydroxides and oxyhydroxides, r²SCAN's were 14% (0.16 eV) off on average, mostly too small, which passes our bar of 25%. LAK's and HSE06's were 12% off. In amorphous InGaZnO₄, ZnGa₂O₄ and ZnAl₂O₄, seven separations of O 1s from a metal's line, less the same in that metal's own oxide, were 92% (0.23 eV) off in r²SCAN, which misses that bar, though the sources themselves scatter by 0.1 to 0.3 eV. The shifts of metal–metal bonds in GaSe and InSe had the right sign and were 33% too small, but are too few for a test. No shift at a vacancy or a hydride was checked.", "series": "XPS shifts: added H atoms in amorphous In–Ga–Zn oxide (In:Ga:Zn = 3:1:1)", "cell": {"name": "cell 6, site 152", "atoms_with_no_defect": "In42 Ga14 Zn14 O98", "side_Å": 13.04, "film's_density_g/cm³": 6.27}, "charge": "+1", "hydrogen_is": "a hydroxyl", "atoms_within_4_Å_of_the_defect_or_described_below,_by_their_numbers_in_this_cell,_xyz_in_Å": "H 168: 0.00 0.00 0.00; O 152: -0.57 -0.02 -0.80; O 80: 0.35 0.12 1.78; Zn 65: -1.93 1.34 -0.06; Zn 68: -1.16 -1.89 -0.85; O 139: -0.30 2.53 -0.19; In 25: 0.16 1.49 -2.25; In 9: 0.64 2.20 1.76; O 136: -1.31 -2.39 1.01; O 165: 2.16 0.78 -1.85; Ga 43: 1.51 -1.21 2.29; O 89: -2.75 0.47 1.48; In 37: -1.50 -0.85 2.66; O 98: 1.75 -2.62 1.07; Ga 47: 3.20 1.64 -0.53; O 104: 2.53 2.53 0.89; O 133: -0.12 -3.13 -1.96; O 92: -2.87 -1.70 -1.66; O 150: -1.50 1.01 -3.43; O 99: 0.18 -2.12 3.37", "atoms": [{"line": "O 1s of atom 152", "is": "a hydroxyl's O", "neighbours_(and_how_many_O_each_metal_has)": "Zn at 1.96 Å (4 O), Zn at 2.06 Å (4 O), In at 2.22 Å (6 O); H at 0.984 Å", "from_the_defect_Å": 0.98, "in_the_perfect_film": "Zn at 1.94 Å (4 O), Zn at 1.96 Å (4 O), In at 2.09 Å (6 O), In at 2.29 Å (5 O)", "moved_from_there_Å": 0.93, "initial-state_shift_in_r²SCAN_eV": 0.8, "of_which_the_change_from_the_perfect_film_eV": 0.82, "shift_with_the_hole_eV": {"r²SCAN": 1.54, "LAK": 1.64, "HSE06": 1.53}}, {"line": "Zn 2p of atom 65", "is": "the most changed metal within 4 Å", "neighbours": "O at 1.89, 1.95, 2.02 and 2.06 Å; nearest metal In at 3.03 Å", "from_the_defect_Å": 2.35, "in_the_perfect_film": "O at 1.91, 1.95, 1.96 and 2.02 Å; nearest metal In at 3.02 Å", "moved_from_there_Å": 0.09, "initial-state_shift_in_r²SCAN_eV": 0.26, "of_which_the_change_from_the_perfect_film_eV": 0.41, "shift_with_the_hole_eV": {"r²SCAN": 0.29, "LAK": 0.27, "HSE06": 0.28}}], "other_atoms_within_4_Å": {"columns": "the atom (and its neighbours), its distance from the defect in Å, its initial-state shift in r²SCAN, and the change in that from the perfect film, in eV", "rows": ["O 80 (In2Ga) 1.82 0.43 0.22", "Zn 68 (4 O) 2.37 -0.18 -0.07", "O 139 (In3Zn) 2.56 -0.06 0.00", "In 25 (6 O) 2.70 0.15 -0.01", "In 9 (5 O) 2.89 -0.06 0.07", "O 136 (In3Zn) 2.91 -0.02 -0.06", "O 165 (In2Ga) 2.95 0.39 0.17", "Ga 43 (4 O) 3.00 0.37 0.01", "O 89 (In3Zn) 3.16 0.31 0.05", "In 37 (6 O) 3.17 0.08 0.08", "O 98 (In3Ga) 3.33 0.42 -0.02", "Ga 47 (4 O) 3.63 0.22 0.04", "O 104 (InGa2) 3.69 0.19 -0.01", "O 133 (InZn3) 3.70 0.56 0.01", "O 92 (InZn2) 3.73 -0.27 0.39", "O 150 (In2Zn, was In3Zn) 3.88 -0.31 -0.10", "O 99 (In3Ga) 3.98 0.60 0.05"]}, "initial-state_shifts_in_r²SCAN_of_the_cell's_97_O_other_than_a_hydroxyl's": {"mean_change_from_the_perfect_film_of_the_11_within_4_Å_eV": 0.06, "greatest_eV": {"here": 0.78, "at_the_same_sites_in_the_perfect_film": 0.77}, "number_over_+0.8_eV": {"here": 0, "at_the_same_sites_in_the_perfect_film": 0}}, "rough_addition_to_the_shifts_beside_the_defect_if_it_were_alone,_with_no_background_or_free_carriers,_as_a_point_charge_in_the_film's_calculated_static_permittivity_eV": 0.18, "mean_seconds_for_one_hole_on_16_vCPUs,_with_the_last_two_starting_from_r²SCAN's_orbitals": {"the start in PBEsol": 343, "r²SCAN": 610, "LAK": 694, "HSE06": 3446}, "run_times": ["r²SCAN ground state, with core levels and field gradients, in VASP, 2 runs (168 to 169 atoms): 889 to 943 s each on 16 vCPUs (AMD EPYC, Intel Xeon).", "single points with a core hole in r²SCAN, then LAK, then HSE06, in VASP, 2 runs (169 atoms): 3,758 to 6,435 s each on 16 vCPUs (AMD EPYC, Intel Xeon).", "LAK ground state, with core levels and field gradients, in VASP (169 atoms): 1,139 s on 16 vCPUs (AMD EPYC).", "HSE06 ground state, with core levels and field gradients, in VASP (169 atoms): 3,749 s on 16 vCPUs (AMD EPYC)."]}